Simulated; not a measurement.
{"subject": "A step of wet etching: the Si–N bond of Si(NH₂)₂F–NHSiH₃, attacked in water by H₂F₃⁻, with 3 further water molecules", "context": "The cluster is a free molecule that stands for one site of silicon nitride, with no lattice to hold it. The etchant is met in concentrated HF. Clusters and etchants are crossed systematically, so this needn't be a workable etch, and one step's rate isn't a film's etch rate.", "cluster_smiles": "N[Si:1](N)(F)[NH:2][SiH3]", "etchant_smiles": "[F-:3].F.F", "numbered_atoms": "1 is the centre, 2 leaves it, and 3 or an atom like it attacks. Protons on N, O, S and halogens are free to move, so the names are of the starting forms.", "total_charge": -1, "method": {"search": "A learned potential (OrbMol-v2), with a correction for the solvent that we fitted to DFT, searched at random for the complexes, intermediates and saddles, with protons passing directly or by way of the other molecules. It kept only paths on which the named etchant breaks the named bond, though a water may bind the centre too, and which leave the cluster's other bonds whole. So an attack by another of the molecules, on another bond or on a capping group may be faster. Most of that search ran on a quicker network that we taught to copy the potential, which then refined the lowest. All structures are closed shells, so no path by way of radicals, or of the solid's own electrons and holes, was searched.", "structures_and_vibrations": "B3LYP-D4 in PySCF, in a C-PCM continuum of water with SMD's radii (but at least 2 Å for metals), then converged the lowest candidates, followed each saddle downhill to both its ends by relaxations in short steps, and gave the vibrations, by differences of its forces. Its basis is def2-SVP on H to F, and def2-TZVP on heavier atoms without the main groups' f functions, with diffuse functions on N, chalcogens and halogens. Every structure, vibration and energy here is from DFT or beyond. ", "energies": "Final energies are single points by PySCF, in the def2-TZVPD basis with density fitting, in SMD's continuum of water at 25 °C, with SMD18's radii for Br and I and at least 2 Å for each metal. Elements past Kr have def2's scalar-relativistic core potentials, and there is no other relativity, no spin–orbit coupling and no counterpoise correction. The second continuum is C-PCM, with 1.2 times the van der Waals radii (1.32 Å for H, and at least 2.4 Å for metals) and no surface tensions. The values in a vacuum are on the same structures. There most ions with two or more negative charges don't bind their last electrons, which only the basis holds in. CCSD(T) is a composite estimate of its basis limit in a vacuum, with ωB97M-V's solvation energy added: Hartree–Fock in quadruple zeta, MP2's correlation extrapolated from triple and quadruple zeta (both by PySCF), and Psi4's DLPNO-CCSD(T) less its local MP2 in triple zeta, with its normal cut-offs, but for a tight one on pairs and looser ones on triples. The bases are jun-cc-pV(n+d)Z for H, B to F and Al to Cl, cc-pwCVnZ for the d block, and aug-cc-pwCVnZ less its highest diffuse shell for the heavier p block, with core potentials from Cu on. The d block's outer cores and the heavier p block's d shells are correlated, and other cores are frozen. On 14 small reactions of ours, the local approximation was 0.014 eV (0.6% of their mean size) from canonical CCSD(T) on average, and at most 0.04 eV (3%), and bound every complex a little too weakly.", "charges_and_bond_orders": "Charges, Wiberg's bond orders (both in intrinsic atomic orbitals) and frontier levels are ωB97M-V's in SMD. Atoms are numbered by their lines in that point's own structure, and angles are in degrees.", "free_energies": "A free energy adds to each method's energy the zero-point and thermal terms of a rigid rotor and harmonic oscillator, with Grimme's free-rotor entropy for soft modes, at 1 mol/L. Each state is the lowest arrangement that was found for it, with no symmetry number or entropy of conformers, so values are for one bond. Changes of conformer and of hydrogen bonds, the moves of protons away from an intermediate's centre or within the reactants' and products' complexes, and a metal's uptake of water are all taken to be fast.", "barriers_and_rates": "The barrier is the largest rise in free energy along the path, from the separate reactants, their complex, or any intermediate that is reached before that rise's top. B3LYP-D4, with estimated thermal terms, judges which minima off the path are so reached. But where such a minimum seemed deep enough to raise the barrier, and its way in lay within about 30 kJ/mol of that top, ωB97M-V at 25 °C settles it for all methods. Every method's barrier is along the path that is lowest by ωB97M-V, which needn't be its own lowest. Rates are Eyring's, with no tunnelling or recrossing. The continuum is that of pure water at 25 °C at every temperature, which is a rough stand-in for a hot or concentrated bath, and its own entropy is counted in the energy. Bringing molecules together costs a gas's entropy here, so a barrier from the separate reactants probably grows too fast with temperature, by roughly 15 kJ/mol in 100 K, and these rates give no reliable activation energy."}, "known_errors": "These calculations missed their check against measurements, in every method. On 31 measured rates of molecules in water, ωB97M-V's barriers are 13 kJ/mol (17%) off on average, which is over a hundredfold in rate. It orders 49 of 53 clearly different pairs of molecules' rates rightly, but its differences are about as far off as the measured ones are large. Against 19 etch rates of Si, Ge and their compounds, each taken as one site's barrier, it's 27 kJ/mol (30%) off, and orders only 16 of 21 clear pairs rightly, so it doesn't predict selectivities. Its 22 activation energies are 30 kJ/mol (51%) too low on average. No molecule tested an oxidation, fluoride's attack on Si, or any bond of Si or Ge but Si–O, and nothing tested HfO₂, ZrO₂, a low-k film or any III–V compound but AlN. For Si–N bonds, ωB97M-V's barriers are 38 kJ/mol (40%) too low on average against six etch rates of silicon nitride, and they wrongly make it faster than silica in dilute HF. In our own tests, three new searches in place of the one, with an earlier and less thorough way of following them up, moved 102 barriers by 4 kJ/mol (6%) on average, 13 of them by over 10, and by at most 26. Converging and vibrating the structures again in a triple-zeta basis on every atom moved 21 smaller cases' barriers by 1.2 kJ/mol (1.4%) on average, and by at most 4. The forces leave out the grid's response. Adding it, on a finer grid, moved 34 structures' free energies by 0.3 kJ/mol on average (0.4% of a typical barrier), and by at most 3.", "separate_reactants": {"about": "The zero of every level is the cluster alone at 1 mol/L, and the etchant together with its waters at 1 mol/L, each in the continuum.", "cluster": {"centre": "Si2", "centre's_charge": 1.85, "centre's_neighbours": [{"atoms": "Si2–N5", "group": "NH(Si), which leaves", "length_ang": 1.715, "bond_order": 0.76, "charge": -1.21, "hydrogen_bonds_accepted": 0}, {"atoms": "Si2–N1", "group": "NH₂", "length_ang": 1.704, "bond_order": 0.82, "charge": -1.06, "hydrogen_bonds_accepted": 0, "angle_from_the_leaving_atom": 121}, {"atoms": "Si2–N3", "group": "NH₂", "length_ang": 1.691, "bond_order": 0.86, "charge": -1.05, "hydrogen_bonds_accepted": 0, "angle_from_the_leaving_atom": 106}, {"atoms": "Si2–F4", "group": "F", "length_ang": 1.635, "bond_order": 0.59, "charge": -0.6, "hydrogen_bonds_accepted": 0, "angle_from_the_leaving_atom": 104}], "highest_filled_eV": -9.524, "lowest_empty_eV": 0.815}, "etchant_with_its_waters": {"molecules": "HF₂⁻ + HF + 3 H₂O", "highest_filled_eV": -11.493}}, "mechanism": "associative: the centre takes a new group, and the bond breaks afterwards", "lowest_path_found": [{"point": "the reactants' complex", "molecules": "Si₂H₉N₃F⁺ + HF₂⁻ + F⁻ + 3 H₂O", "free_energy_at_25_C_kJ_per_mol": {"ωB97M-V": 11.4, "PBE0-D3(BJ)": 10.4, "r²SCAN-D4": 3.0, "LC-ωPBE-D3(BJ)": 13.3, "ωB97M-V in C-PCM": 30.6}, "energy_without_thermal_terms_by_ωB97M-V_kJ_per_mol": -56.9, "centre": "Si2", "centre's_charge": 1.88, "centre's_neighbours": [{"atoms": "Si2–N5", "group": "NH(Si), which leaves", "length_ang": 1.676, "bond_order": 0.88, "charge": -1.21, "hydrogen_bonds_accepted": 0}, {"atoms": "Si2–N1", "group": "NH₃", "length_ang": 1.808, "bond_order": 0.59, "charge": -0.83, "hydrogen_bonds_accepted": 0, "angle_from_the_leaving_atom": 106}, {"atoms": "Si2–N3", "group": "NH₂", "length_ang": 1.674, "bond_order": 0.9, "charge": -1.05, "hydrogen_bonds_accepted": 0, "angle_from_the_leaving_atom": 114}, {"atoms": "Si2–F4", "group": "F", "length_ang": 1.62, "bond_order": 0.61, "charge": -0.58, "hydrogen_bonds_accepted": 0, "angle_from_the_leaving_atom": 115}]}, {"point": "saddle 1", "what": "Between the two ends of its descents, Si2–F7 forms.", "unstable_mode_per_cm": "78i", "that_mode_mostly_changes": ["Si2–F7"], "free_energy_at_25_C_kJ_per_mol": {"ωB97M-V": 34.8, "PBE0-D3(BJ)": 37.9, "r²SCAN-D4": 24.7, "LC-ωPBE-D3(BJ)": 38.7, "ωB97M-V in C-PCM": 50.3}, "energy_without_thermal_terms_by_ωB97M-V_kJ_per_mol": -40.7, "centre": "Si2", "centre's_charge": 1.89, "centre's_neighbours": [{"atoms": "Si2–N5", "group": "NH(Si), which leaves", "length_ang": 1.689, "bond_order": 0.85, "charge": -1.19, "hydrogen_bonds_accepted": 0}, {"atoms": "Si2–N1", "group": "NH₂", "length_ang": 1.675, "bond_order": 0.9, "charge": -1.05, "hydrogen_bonds_accepted": 0, "angle_from_the_leaving_atom": 118}, {"atoms": "Si2–N3", "group": "NH₃", "length_ang": 1.816, "bond_order": 0.56, "charge": -0.82, "hydrogen_bonds_accepted": 0, "angle_from_the_leaving_atom": 109}, {"atoms": "Si2–F4", "group": "F", "length_ang": 1.621, "bond_order": 0.62, "charge": -0.59, "hydrogen_bonds_accepted": 0, "angle_from_the_leaving_atom": 108}, {"atoms": "Si2–F7", "group": "F", "length_ang": 2.859, "bond_order": 0.04, "charge": -0.7, "hydrogen_bonds_accepted": 2, "angle_from_the_leaving_atom": 77}]}, {"point": "intermediate 1", "what": "an adduct", "molecules": "Si₂H₉N₃F₂ + HF₂⁻ + 3 H₂O", "free_energy_at_25_C_kJ_per_mol": {"ωB97M-V": -40.8, "PBE0-D3(BJ)": -34.8, "r²SCAN-D4": -46.9, "LC-ωPBE-D3(BJ)": -33.5, "ωB97M-V in C-PCM": -28.6}, "energy_without_thermal_terms_by_ωB97M-V_kJ_per_mol": -128.2, "centre": "Si2", "centre's_charge": 1.86, "centre's_neighbours": [{"atoms": "Si2–N5", "group": "NH(Si), which leaves", "length_ang": 1.723, "bond_order": 0.79, "charge": -1.18, "hydrogen_bonds_accepted": 0}, {"atoms": "Si2–N1", "group": "NH₂", "length_ang": 1.732, "bond_order": 0.79, "charge": -1.01, "hydrogen_bonds_accepted": 1, "angle_from_the_leaving_atom": 130}, {"atoms": "Si2–N3", "group": "NH₃", "length_ang": 1.871, "bond_order": 0.52, "charge": -0.78, "hydrogen_bonds_accepted": 0, "angle_from_the_leaving_atom": 114}, {"atoms": "Si2–F4", "group": "F", "length_ang": 1.724, "bond_order": 0.46, "charge": -0.65, "hydrogen_bonds_accepted": 0, "angle_from_the_leaving_atom": 91}, {"atoms": "Si2–F7", "group": "F", "length_ang": 1.733, "bond_order": 0.46, "charge": -0.64, "hydrogen_bonds_accepted": 1, "angle_from_the_leaving_atom": 92}]}, {"point": "saddle 2", "what": "Between the two ends of its descents, H14 moves from O10 to N1.", "unstable_mode_per_cm": "834i", "that_mode_mostly_changes": ["N1–H14", "O10–H14"], "free_energy_at_25_C_kJ_per_mol": {"ωB97M-V": -20.3, "PBE0-D3(BJ)": -22.9, "r²SCAN-D4": -39.4, "LC-ωPBE-D3(BJ)": -20.3, "ωB97M-V in C-PCM": -2.5}, "energy_without_thermal_terms_by_ωB97M-V_kJ_per_mol": -104.6, "centre": "Si2", "centre's_charge": 1.88, "centre's_neighbours": [{"atoms": "Si2–N5", "group": "NH(Si), which leaves", "length_ang": 1.717, "bond_order": 0.8, "charge": -1.19, "hydrogen_bonds_accepted": 0}, {"atoms": "Si2–N1", "group": "NH₂", "length_ang": 1.778, "bond_order": 0.66, "charge": -0.93, "hydrogen_bonds_accepted": 1, "angle_from_the_leaving_atom": 124}, {"atoms": "Si2–N3", "group": "NH₃", "length_ang": 1.963, "bond_order": 0.45, "charge": -0.79, "hydrogen_bonds_accepted": 0, "angle_from_the_leaving_atom": 92}, {"atoms": "Si2–F4", "group": "F", "length_ang": 1.703, "bond_order": 0.5, "charge": -0.63, "hydrogen_bonds_accepted": 0, "angle_from_the_leaving_atom": 92}, {"atoms": "Si2–F8", "group": "F", "length_ang": 1.646, "bond_order": 0.59, "charge": -0.6, "hydrogen_bonds_accepted": 0, "angle_from_the_leaving_atom": 121}], "other_changing_bonds": [{"atoms": "N1–H14", "length_ang": 1.354, "bond_order": 0.38}, {"atoms": "O10–H14", "length_ang": 1.173, "bond_order": 0.47}]}, {"point": "intermediate 2", "what": "an adduct", "molecules": "Si₂H₁₀N₃F₂⁺ + 2 F⁻ + 3 H₂O", "free_energy_at_25_C_kJ_per_mol": {"ωB97M-V": -44.9, "PBE0-D3(BJ)": -40.5, "r²SCAN-D4": -53.5, "LC-ωPBE-D3(BJ)": -42.5, "ωB97M-V in C-PCM": -27.3}, "energy_without_thermal_terms_by_ωB97M-V_kJ_per_mol": -137.1, "centre": "Si2", "centre's_charge": 1.89, "centre's_neighbours": [{"atoms": "Si2–N5", "group": "NH(Si), which leaves", "length_ang": 1.704, "bond_order": 0.83, "charge": -1.19, "hydrogen_bonds_accepted": 0}, {"atoms": "Si2–N1", "group": "NH₃", "length_ang": 1.838, "bond_order": 0.56, "charge": -0.82, "hydrogen_bonds_accepted": 0, "angle_from_the_leaving_atom": 122}, {"atoms": "Si2–N3", "group": "NH₃", "length_ang": 1.931, "bond_order": 0.48, "charge": -0.79, "hydrogen_bonds_accepted": 0, "angle_from_the_leaving_atom": 92}, {"atoms": "Si2–F4", "group": "F", "length_ang": 1.696, "bond_order": 0.51, "charge": -0.63, "hydrogen_bonds_accepted": 0, "angle_from_the_leaving_atom": 92}, {"atoms": "Si2–F8", "group": "F", "length_ang": 1.639, "bond_order": 0.6, "charge": -0.59, "hydrogen_bonds_accepted": 0, "angle_from_the_leaving_atom": 125}]}, {"point": "saddle 3", "what": "Between the two ends of its descents, Si2–O12 forms.", "unstable_mode_per_cm": "101i", "that_mode_mostly_changes": ["Si2–O12"], "free_energy_at_25_C_kJ_per_mol": {"ωB97M-V": -19.2, "PBE0-D3(BJ)": -9.7, "r²SCAN-D4": -25.5, "LC-ωPBE-D3(BJ)": -15.1, "ωB97M-V in C-PCM": 1.2}, "energy_without_thermal_terms_by_ωB97M-V_kJ_per_mol": -116.0, "centre": "Si2", "centre's_charge": 1.86, "centre's_neighbours": [{"atoms": "Si2–N5", "group": "NH(Si), which leaves", "length_ang": 1.732, "bond_order": 0.78, "charge": -1.17, "hydrogen_bonds_accepted": 0}, {"atoms": "Si2–N1", "group": "NH₃", "length_ang": 1.892, "bond_order": 0.53, "charge": -0.78, "hydrogen_bonds_accepted": 0, "angle_from_the_leaving_atom": 156}, {"atoms": "Si2–N3", "group": "NH₃", "length_ang": 1.909, "bond_order": 0.51, "charge": -0.8, "hydrogen_bonds_accepted": 0, "angle_from_the_leaving_atom": 92}, {"atoms": "Si2–F4", "group": "F", "length_ang": 1.686, "bond_order": 0.52, "charge": -0.62, "hydrogen_bonds_accepted": 0, "angle_from_the_leaving_atom": 91}, {"atoms": "Si2–F8", "group": "F", "length_ang": 1.646, "bond_order": 0.57, "charge": -0.61, "hydrogen_bonds_accepted": 0, "angle_from_the_leaving_atom": 109}, {"atoms": "Si2–O12", "group": "OH₂", "length_ang": 2.64, "bond_order": 0.11, "charge": -0.79, "hydrogen_bonds_accepted": 0, "angle_from_the_leaving_atom": 83}]}, {"point": "intermediate 3", "what": "an adduct", "molecules": "Si₂H₁₂N₃OF₂⁺ + 2 F⁻ + 2 H₂O", "free_energy_at_25_C_kJ_per_mol": {"ωB97M-V": -48.1, "PBE0-D3(BJ)": -40.1, "r²SCAN-D4": -58.2, "LC-ωPBE-D3(BJ)": -47.4, "ωB97M-V in C-PCM": -27.6}, "energy_without_thermal_terms_by_ωB97M-V_kJ_per_mol": -144.3, "centre": "Si2", "centre's_charge": 1.84, "centre's_neighbours": [{"atoms": "Si2–N5", "group": "NH(Si), which leaves", "length_ang": 1.805, "bond_order": 0.65, "charge": -1.16, "hydrogen_bonds_accepted": 1}, {"atoms": "Si2–N1", "group": "NH₃", "length_ang": 1.949, "bond_order": 0.47, "charge": -0.77, "hydrogen_bonds_accepted": 0, "angle_from_the_leaving_atom": 178}, {"atoms": "Si2–N3", "group": "NH₃", "length_ang": 1.93, "bond_order": 0.48, "charge": -0.78, "hydrogen_bonds_accepted": 0, "angle_from_the_leaving_atom": 91}, {"atoms": "Si2–F4", "group": "F", "length_ang": 1.696, "bond_order": 0.51, "charge": -0.63, "hydrogen_bonds_accepted": 0, "angle_from_the_leaving_atom": 93}, {"atoms": "Si2–F8", "group": "F", "length_ang": 1.697, "bond_order": 0.51, "charge": -0.64, "hydrogen_bonds_accepted": 0, "angle_from_the_leaving_atom": 95}, {"atoms": "Si2–O12", "group": "OH₂", "length_ang": 1.864, "bond_order": 0.43, "charge": -0.74, "hydrogen_bonds_accepted": 0, "angle_from_the_leaving_atom": 94}]}, {"point": "saddle 4", "what": "Between the two ends of its descents, H24 moves from O10 to F9 and H28 moves from O12 to O10.", "unstable_mode_per_cm": "493i", "that_mode_mostly_changes": ["O12–H28", "O10–H28"], "free_energy_at_25_C_kJ_per_mol": {"ωB97M-V": -37.1, "PBE0-D3(BJ)": -31.4, "r²SCAN-D4": -51.7, "LC-ωPBE-D3(BJ)": -38.4, "ωB97M-V in C-PCM": -21.0}, "energy_without_thermal_terms_by_ωB97M-V_kJ_per_mol": -128.3, "centre": "Si2", "centre's_charge": 1.84, "centre's_neighbours": [{"atoms": "Si2–N5", "group": "NH(Si), which leaves", "length_ang": 1.78, "bond_order": 0.65, "charge": -1.2, "hydrogen_bonds_accepted": 0}, {"atoms": "Si2–N1", "group": "NH₃", "length_ang": 1.96, "bond_order": 0.45, "charge": -0.77, "hydrogen_bonds_accepted": 0, "angle_from_the_leaving_atom": 92}, {"atoms": "Si2–N3", "group": "NH₃", "length_ang": 1.943, "bond_order": 0.47, "charge": -0.78, "hydrogen_bonds_accepted": 0, "angle_from_the_leaving_atom": 92}, {"atoms": "Si2–F4", "group": "F", "length_ang": 1.707, "bond_order": 0.49, "charge": -0.64, "hydrogen_bonds_accepted": 0, "angle_from_the_leaving_atom": 92}, {"atoms": "Si2–F8", "group": "F", "length_ang": 1.721, "bond_order": 0.49, "charge": -0.65, "hydrogen_bonds_accepted": 0, "angle_from_the_leaving_atom": 178}, {"atoms": "Si2–O12", "group": "OH", "length_ang": 1.804, "bond_order": 0.5, "charge": -0.8, "hydrogen_bonds_accepted": 1, "angle_from_the_leaving_atom": 93}], "other_changing_bonds": [{"atoms": "F9–H24", "length_ang": 1.299, "bond_order": 0.28}, {"atoms": "O10–H24", "length_ang": 1.089, "bond_order": 0.56}, {"atoms": "O10–H28", "length_ang": 1.15, "bond_order": 0.48}, {"atoms": "O12–H28", "length_ang": 1.273, "bond_order": 0.36}]}, {"point": "intermediate 4", "what": "an adduct", "molecules": "Si₂H₁₁N₃OF₂ + HF₂⁻ + 2 H₂O", "free_energy_at_25_C_kJ_per_mol": {"ωB97M-V": -66.8, "PBE0-D3(BJ)": -52.3, "r²SCAN-D4": -69.8, "LC-ωPBE-D3(BJ)": -60.0, "ωB97M-V in C-PCM": -49.4}, "energy_without_thermal_terms_by_ωB97M-V_kJ_per_mol": -155.9, "centre": "Si2", "centre's_charge": 1.83, "centre's_neighbours": [{"atoms": "Si2–N5", "group": "NH(Si), which leaves", "length_ang": 1.787, "bond_order": 0.66, "charge": -1.19, "hydrogen_bonds_accepted": 0}, {"atoms": "Si2–N1", "group": "NH₃", "length_ang": 2.005, "bond_order": 0.42, "charge": -0.76, "hydrogen_bonds_accepted": 0, "angle_from_the_leaving_atom": 90}, {"atoms": "Si2–N3", "group": "NH₃", "length_ang": 1.967, "bond_order": 0.45, "charge": -0.75, "hydrogen_bonds_accepted": 0, "angle_from_the_leaving_atom": 177}, {"atoms": "Si2–F4", "group": "F", "length_ang": 1.734, "bond_order": 0.46, "charge": -0.63, "hydrogen_bonds_accepted": 1, "angle_from_the_leaving_atom": 93}, {"atoms": "Si2–F8", "group": "F", "length_ang": 1.719, "bond_order": 0.47, "charge": -0.65, "hydrogen_bonds_accepted": 0, "angle_from_the_leaving_atom": 92}, {"atoms": "Si2–O12", "group": "OH", "length_ang": 1.737, "bond_order": 0.62, "charge": -0.96, "hydrogen_bonds_accepted": 0, "angle_from_the_leaving_atom": 98}]}, {"point": "saddle 5", "what": "Between the two ends of its descents, H22 moves from O11 to N5 and H25 moves from F7 to O11.", "unstable_mode_per_cm": "796i", "that_mode_mostly_changes": ["N5–H22", "O11–H22", "O11–H25", "F7–H25"], "free_energy_at_25_C_kJ_per_mol": {"ωB97M-V": -34.7, "PBE0-D3(BJ)": -32.6, "r²SCAN-D4": -51.6, "LC-ωPBE-D3(BJ)": -37.3, "ωB97M-V in C-PCM": -18.6}, "energy_without_thermal_terms_by_ωB97M-V_kJ_per_mol": -121.6, "centre": "Si2", "centre's_charge": 1.83, "centre's_neighbours": [{"atoms": "Si2–N5", "group": "NH(Si), which leaves", "length_ang": 1.873, "bond_order": 0.56, "charge": -1.09, "hydrogen_bonds_accepted": 1}, {"atoms": "Si2–N1", "group": "NH₃", "length_ang": 1.964, "bond_order": 0.44, "charge": -0.78, "hydrogen_bonds_accepted": 0, "angle_from_the_leaving_atom": 87}, {"atoms": "Si2–N3", "group": "NH₃", "length_ang": 1.948, "bond_order": 0.45, "charge": -0.78, "hydrogen_bonds_accepted": 0, "angle_from_the_leaving_atom": 90}, {"atoms": "Si2–F4", "group": "F", "length_ang": 1.703, "bond_order": 0.51, "charge": -0.65, "hydrogen_bonds_accepted": 0, "angle_from_the_leaving_atom": 91}, {"atoms": "Si2–F8", "group": "F", "length_ang": 1.715, "bond_order": 0.49, "charge": -0.64, "hydrogen_bonds_accepted": 0, "angle_from_the_leaving_atom": 90}, {"atoms": "Si2–O12", "group": "OH", "length_ang": 1.741, "bond_order": 0.61, "charge": -0.96, "hydrogen_bonds_accepted": 0, "angle_from_the_leaving_atom": 175}], "other_changing_bonds": [{"atoms": "N5–H22", "length_ang": 1.411, "bond_order": 0.33}, {"atoms": "F7–H25", "length_ang": 1.135, "bond_order": 0.41}, {"atoms": "O11–H22", "length_ang": 1.135, "bond_order": 0.52}, {"atoms": "O11–H25", "length_ang": 1.216, "bond_order": 0.42}]}, {"point": "intermediate 5", "what": "an adduct", "molecules": "Si₂H₁₂N₃OF₂⁺ + 2 F⁻ + 2 H₂O", "free_energy_at_25_C_kJ_per_mol": {"ωB97M-V": -81.5, "PBE0-D3(BJ)": -71.3, "r²SCAN-D4": -89.6, "LC-ωPBE-D3(BJ)": -80.8, "ωB97M-V in C-PCM": -60.9}, "energy_without_thermal_terms_by_ωB97M-V_kJ_per_mol": -189.7, "centre": "Si2", "centre's_charge": 1.85, "centre's_neighbours": [{"atoms": "Si2–N5", "group": "NH₂(Si), which leaves", "length_ang": 1.963, "bond_order": 0.46, "charge": -0.97, "hydrogen_bonds_accepted": 0}, {"atoms": "Si2–N1", "group": "NH₃", "length_ang": 1.926, "bond_order": 0.48, "charge": -0.77, "hydrogen_bonds_accepted": 0, "angle_from_the_leaving_atom": 91}, {"atoms": "Si2–N3", "group": "NH₃", "length_ang": 1.941, "bond_order": 0.47, "charge": -0.76, "hydrogen_bonds_accepted": 0, "angle_from_the_leaving_atom": 91}, {"atoms": "Si2–F4", "group": "F", "length_ang": 1.717, "bond_order": 0.48, "charge": -0.64, "hydrogen_bonds_accepted": 0, "angle_from_the_leaving_atom": 86}, {"atoms": "Si2–F8", "group": "F", "length_ang": 1.693, "bond_order": 0.51, "charge": -0.65, "hydrogen_bonds_accepted": 0, "angle_from_the_leaving_atom": 176}, {"atoms": "Si2–O12", "group": "OH", "length_ang": 1.704, "bond_order": 0.65, "charge": -0.98, "hydrogen_bonds_accepted": 0, "angle_from_the_leaving_atom": 92}]}, {"point": "saddle 6", "what": "Between the two ends of its descents, Si2–N5 breaks.", "unstable_mode_per_cm": "110i", "that_mode_mostly_changes": ["Si2–N5"], "free_energy_at_25_C_kJ_per_mol": {"ωB97M-V": -38.8, "PBE0-D3(BJ)": -28.5, "r²SCAN-D4": -47.3, "LC-ωPBE-D3(BJ)": -33.0, "ωB97M-V in C-PCM": -17.2}, "energy_without_thermal_terms_by_ωB97M-V_kJ_per_mol": -133.1, "centre": "Si2", "centre's_charge": 1.94, "centre's_neighbours": [{"atoms": "Si2–N5", "group": "NH₂(Si), which leaves", "length_ang": 3.103, "bond_order": 0.06, "charge": -1.03, "hydrogen_bonds_accepted": 0}, {"atoms": "Si2–N1", "group": "NH₃", "length_ang": 1.884, "bond_order": 0.52, "charge": -0.8, "hydrogen_bonds_accepted": 0, "angle_from_the_leaving_atom": 83}, {"atoms": "Si2–N3", "group": "NH₃", "length_ang": 1.871, "bond_order": 0.53, "charge": -0.8, "hydrogen_bonds_accepted": 0, "angle_from_the_leaving_atom": 70}, {"atoms": "Si2–F4", "group": "F", "length_ang": 1.655, "bond_order": 0.58, "charge": -0.59, "hydrogen_bonds_accepted": 1, "angle_from_the_leaving_atom": 74}, {"atoms": "Si2–F8", "group": "F", "length_ang": 1.67, "bond_order": 0.56, "charge": -0.62, "hydrogen_bonds_accepted": 0, "angle_from_the_leaving_atom": 83}, {"atoms": "Si2–O12", "group": "OH", "length_ang": 1.649, "bond_order": 0.74, "charge": -0.92, "hydrogen_bonds_accepted": 0, "angle_from_the_leaving_atom": 175}]}, {"point": "the products' complex", "molecules": "SiH₅N₂F₃ + SiH₅N + F⁻ + 3 H₂O", "free_energy_at_25_C_kJ_per_mol": {"ωB97M-V": -78.2, "PBE0-D3(BJ)": -67.6, "r²SCAN-D4": -82.3, "LC-ωPBE-D3(BJ)": -68.0, "ωB97M-V in C-PCM": -60.7}, "energy_without_thermal_terms_by_ωB97M-V_kJ_per_mol": -159.0, "centre": "Si2", "centre's_charge": 1.95, "centre's_neighbours": [{"atoms": "Si2–N5", "group": "NH₂(Si), which leaves", "length_ang": 4.198, "bond_order": 0, "charge": -1.03, "hydrogen_bonds_accepted": 1}, {"atoms": "Si2–N1", "group": "NH₂", "length_ang": 1.709, "bond_order": 0.81, "charge": -1.03, "hydrogen_bonds_accepted": 1}, {"atoms": "Si2–N3", "group": "NH₃", "length_ang": 1.92, "bond_order": 0.47, "charge": -0.79, "hydrogen_bonds_accepted": 0}, {"atoms": "Si2–F4", "group": "F", "length_ang": 1.651, "bond_order": 0.57, "charge": -0.6, "hydrogen_bonds_accepted": 1}, {"atoms": "Si2–F7", "group": "F", "length_ang": 1.685, "bond_order": 0.53, "charge": -0.64, "hydrogen_bonds_accepted": 0}, {"atoms": "Si2–F9", "group": "F", "length_ang": 1.642, "bond_order": 0.58, "charge": -0.61, "hydrogen_bonds_accepted": 0}]}], "net_reaction": {"about": "That bond's reaction with the neutral reagent, between separate molecules in the continuum with no explicit water, each at 1 mol/L but for water, which is pure. Against eight measured equilibria, ωB97M-V's net reactions are 28 kJ/mol (109%) too favourable for the four in which HF replaces a borate's OH, and 6 (47%) off on average for the rest. Against the NBS tables (Wagman et al., J. Phys. Chem. Ref. Data 11, Suppl. 2, 1982), ωB97M-V in SMD hydrates a lone HF 14 kJ/mol (43%) too weakly, and a water 4 kJ/mol (16%) too strongly, which by itself makes the side with HF too high.", "smiles": "F + N[Si](N)(F)N[SiH3] >> N[SiH3] + N[Si](N)(F)F", "free_energy_at_25_C_kJ_per_mol": {"ωB97M-V": -77.1, "PBE0-D3(BJ)": -72.6, "r²SCAN-D4": -81.5, "LC-ωPBE-D3(BJ)": -72.2, "CCSD(T)": -76.4, "ωB97M-V in C-PCM": -78.3}, "energy_without_thermal_terms_by_ωB97M-V_kJ_per_mol": -70.9}, "other_saddles_or_held_points": {"about": "These are the structures' own B3LYP-D4 energies, with no thermal terms, above the reactants' complex. None is on the paths above.", "list": [{"between": ["an adduct", "an adduct"], "is_a_saddle": true, "energy_kJ_per_mol": -43.0, "changing_bonds_ang": ["N–H 1.26", "O–H 1.26", "O–H 1.79"]}, {"between": ["the products' complex", "an adduct"], "is_a_saddle": true, "energy_kJ_per_mol": -35.0, "changing_bonds_ang": ["Si–N 2.90"]}, {"between": ["intermediate 2", "an adduct"], "is_a_saddle": true, "energy_kJ_per_mol": -25.4, "changing_bonds_ang": ["Si–F 2.64"]}, {"between": ["intermediate 5", "an adduct"], "is_a_saddle": true, "energy_kJ_per_mol": -23.5, "changing_bonds_ang": ["O–H 1.25", "O–H 1.18"]}, {"between": ["the products' complex", "an adduct"], "is_a_saddle": true, "energy_kJ_per_mol": -21.4, "changing_bonds_ang": ["Si–N 2.62"]}, {"between": ["intermediate 1", "an adduct"], "is_a_saddle": true, "energy_kJ_per_mol": -15.4, "changing_bonds_ang": ["N–H 1.34", "F–H 1.31", "O–H 1.19", "O–H 1.08"]}, {"between": ["intermediate 4", "intermediate 2"], "is_a_saddle": true, "energy_kJ_per_mol": -12.1, "changing_bonds_ang": ["Si–O 2.88"]}, {"between": ["an adduct", "an adduct"], "is_a_saddle": true, "energy_kJ_per_mol": 10.6, "changing_bonds_ang": ["N–H 1.46", "F–H 1.24", "O–H 1.11", "O–H 1.12"]}, {"between": ["an adduct", "an adduct"], "is_a_saddle": true, "energy_kJ_per_mol": 15.8, "changing_bonds_ang": ["N–H 1.42", "O–H 1.14"]}, {"between": ["the reactants' complex", "an adduct"], "is_a_saddle": true, "energy_kJ_per_mol": 41.4, "changing_bonds_ang": ["Si–F 2.45", "F–H 1.20", "O–H 1.15"]}]}, "starts_in_the_search": 8756, "series": ["Si–NHSiH₃, with NH₂ or F on the centre, in which what changes is the number of F groups on the centre", "Si(NH₂)₂F–NHSiH₃ with each etchant"], "structures_ang": {"the separate cluster": ["N 1.978 -0.869 -0.623", "Si 0.960 0.347 0.002", "N 0.680 -0.005 1.632", "F 1.819 1.703 -0.305", "N -0.572 0.676 -0.695", "Si -2.114 -0.007 -0.296", "H 1.685 -1.843 -0.571", "H 2.507 -0.700 -1.476", "H 1.382 -0.459 2.212", "H -0.009 0.494 2.191", "H -0.570 1.290 -1.511", "H -3.070 0.368 -1.366", "H -2.635 0.493 1.004", "H -2.042 -1.488 -0.196"], "the reactants' complex": ["N -0.670 -0.978 -0.840", "Si 0.982 -1.320 -0.190", "N 2.075 -1.942 -1.295", "F 0.617 -2.535 0.817", "N 1.495 0.094 0.550", "Si 3.097 0.638 0.962", "F -2.376 -0.047 0.963", "F -0.335 3.016 -1.263", "F -0.995 1.175 -2.478", "O -1.539 -1.656 2.888", "O -0.659 1.961 1.282", "O -3.499 1.017 -1.251", "H -1.358 -0.673 -0.087", "H -0.689 -0.199 -1.545", "H 2.587 -1.348 -1.944", "H 2.074 -2.919 -1.582", "H 0.747 0.751 0.841", "H 3.023 1.400 2.231", "H 3.986 -0.537 1.122", "H 3.672 1.523 -0.084", "H -2.682 1.106 -1.783", "H -0.627 2.170 -1.845", "H -0.833 -2.161 2.457", "H -1.871 -1.048 2.180", "H -1.083 -1.800 -1.298", "H -1.356 1.266 1.183", "H -0.610 2.401 0.409", "H -3.174 0.642 -0.399"], "saddle 1": ["N 0.377 -1.503 0.507", "Si 0.835 -0.976 -1.016", "N -0.433 0.010 -1.863", "F 0.828 -2.287 -1.970", "N 2.333 -0.213 -1.181", "Si 2.926 1.419 -1.008", "F 0.373 1.617 0.095", "F -2.797 -0.482 -0.813", "F -1.706 0.359 3.094", "O 1.037 0.931 2.563", "O -2.421 -2.757 0.396", "O -2.030 1.253 0.925", "H -0.502 -2.015 0.630", "H 0.592 -0.917 1.313", "H -0.298 0.983 -1.536", "H -0.378 -0.017 -2.887", "H 3.085 -0.870 -1.404", "H 4.300 1.358 -1.580", "H 3.068 1.884 0.390", "H 2.153 2.393 -1.809", "H -1.420 -0.253 -1.555", "H -1.883 0.742 2.104", "H 0.153 0.718 2.917", "H 0.849 1.235 1.638", "H -2.625 -1.890 -0.050", "H -2.923 -2.740 1.223", "H -1.098 1.447 0.595", "H -2.395 0.570 0.284"], "intermediate 1": ["N 1.056 -1.352 1.246", "Si 1.244 -0.072 0.095", "N -0.286 0.348 -0.897", "F 1.605 -1.205 -1.153", "N 2.634 0.863 -0.308", "Si 3.791 0.547 -1.550", "F 0.729 1.086 1.277", "F -2.378 -1.531 -1.179", "F -3.978 0.114 -1.310", "O -2.599 2.050 0.113", "O -1.747 -1.921 1.419", "O -1.794 0.682 2.420", "H 1.147 -1.122 2.233", "H 1.509 -2.241 1.043", "H -0.871 1.102 -0.503", "H -0.022 0.639 -1.845", "H 2.785 1.707 0.242", "H 3.199 0.535 -2.914", "H 4.514 -0.738 -1.369", "H 4.794 1.645 -1.500", "H -0.927 -0.461 -1.023", "H -3.241 -0.671 -1.261", "H -3.153 1.417 -0.388", "H -2.425 1.601 0.971", "H -2.055 -1.844 0.488", "H -0.765 -1.812 1.348", "H -0.867 0.886 2.191", "H -1.898 -0.251 2.115"], "saddle 2": ["N -0.275 0.037 1.261", "Si 1.334 -0.484 0.716", "N 0.692 -0.375 -1.136", "F 1.864 -0.709 2.319", "N 2.637 0.583 0.379", "Si 3.854 1.115 1.494", "F -3.706 0.354 -0.229", "F 1.462 -2.103 0.445", "F -1.291 -2.259 -1.576", "O -2.196 -1.459 0.600", "O -1.780 2.124 -0.277", "O -3.020 -0.542 -2.676", "H -0.312 0.228 2.264", "H -1.282 -0.818 0.961", "H 1.445 -0.574 -1.802", "H 0.321 0.547 -1.390", "H -1.863 -1.877 -0.277", "H 4.728 2.060 0.750", "H 4.702 0.008 2.004", "H 3.290 1.832 2.666", "H -0.060 -1.075 -1.333", "H 2.722 0.970 -0.559", "H -0.636 0.873 0.773", "H -2.875 -0.750 0.304", "H -1.495 2.182 -1.201", "H -2.542 1.482 -0.285", "H -3.353 -0.158 -1.831", "H -2.363 -1.211 -2.365"], "intermediate 2": ["N -1.189 1.387 0.744", "Si -0.864 -0.323 1.335", "N -1.257 -0.920 -0.459", "F -0.647 0.265 2.911", "N 0.696 -1.009 1.300", "Si 1.921 -0.883 2.522", "F -3.100 1.103 -1.020", "F -2.232 -1.096 1.800", "F 0.615 0.004 -2.317", "O 1.936 -2.032 -1.344", "O -1.593 1.323 -3.181", "O 1.156 2.013 -0.773", "H -1.360 2.046 1.509", "H -2.011 1.415 0.063", "H -0.543 -0.632 -1.160", "H -2.150 -0.506 -0.781", "H 2.861 -1.771 -1.222", "H 1.533 -1.533 3.799", "H 2.294 0.523 2.823", "H 3.122 -1.577 1.991", "H -1.342 -1.939 -0.512", "H 1.016 -1.465 0.439", "H -0.352 1.735 0.219", "H 1.500 -1.245 -1.766", "H -0.775 0.843 -2.919", "H -2.182 1.258 -2.385", "H 1.921 1.778 -0.228", "H 1.025 1.236 -1.388"], "saddle 3": ["N -1.573 1.512 0.691", "Si -0.638 -0.045 1.219", "N -1.131 -0.808 -0.460", "F -0.079 0.876 2.515", "N 0.734 -1.095 1.344", "Si 2.013 -1.008 2.502", "F -3.244 0.730 -1.236", "F -1.910 -0.732 2.005", "F 0.639 0.101 -2.404", "O 2.332 -1.845 -1.899", "O -1.564 1.492 -3.138", "O 1.011 1.426 -0.226", "H -2.022 1.944 1.504", "H -2.315 1.333 -0.036", "H -0.451 -0.589 -1.218", "H -2.052 -0.456 -0.799", "H 2.627 -1.673 -0.993", "H 1.538 -1.121 3.905", "H 2.810 0.245 2.402", "H 2.926 -2.148 2.227", "H -1.188 -1.829 -0.394", "H 0.867 -1.801 0.623", "H -0.920 2.202 0.309", "H 1.701 -1.104 -2.099", "H -0.746 0.994 -2.910", "H -2.222 1.218 -2.447", "H 1.883 1.206 0.131", "H 0.974 0.976 -1.117"], "intermediate 3": ["N -1.699 1.503 0.788", "Si -0.378 0.088 1.016", "N -1.119 -0.810 -0.523", "F 0.263 1.034 2.270", "N 0.879 -1.193 1.202", "Si 2.218 -1.072 2.284", "F -3.081 0.805 -1.447", "F -1.528 -0.683 1.995", "F 0.936 0.428 -2.429", "O 2.215 -1.715 -1.319", "O -1.421 1.452 -3.377", "O 0.648 1.096 -0.171", "H -2.303 1.560 1.613", "H -2.322 1.373 -0.042", "H -0.440 -0.925 -1.282", "H -1.947 -0.320 -0.939", "H 1.787 -1.548 -0.443", "H 1.878 -0.972 3.732", "H 3.042 0.113 1.935", "H 3.061 -2.289 2.127", "H -1.424 -1.751 -0.260", "H 0.474 -2.133 1.203", "H -1.249 2.416 0.687", "H 1.848 -0.996 -1.875", "H -0.566 1.078 -3.073", "H -2.065 1.221 -2.656", "H 1.480 1.432 0.197", "H 0.814 0.806 -1.212"], "saddle 4": ["N -1.773 1.025 1.421", "Si -0.303 -0.264 1.276", "N -1.250 -1.074 -0.215", "F 0.413 0.450 2.651", "N 0.606 0.810 0.185", "Si 1.858 1.887 0.617", "F -2.652 1.062 -1.193", "F -1.227 -1.291 2.302", "F 0.472 -1.484 -2.515", "O 2.128 -1.976 -0.869", "O -0.752 0.911 -3.014", "O 0.951 -1.559 1.206", "H -2.524 0.719 2.045", "H -2.190 1.216 0.485", "H -0.624 -1.366 -0.982", "H -1.921 -0.403 -0.646", "H 2.863 -1.346 -0.942", "H 3.008 1.235 1.307", "H 1.435 3.007 1.509", "H 2.389 2.508 -0.629", "H -1.775 -1.899 0.083", "H 0.375 0.802 -0.806", "H -1.422 1.913 1.787", "H 1.412 -1.740 -1.656", "H -0.316 0.046 -2.850", "H -1.477 0.976 -2.335", "H 0.706 -2.385 1.649", "H 1.590 -1.777 0.128"], "intermediate 4": ["N 0.361 0.233 1.455", "Si 0.316 -1.131 -0.014", "N 0.551 0.366 -1.268", "F -1.383 -0.786 -0.068", "N 0.114 -2.439 1.187", "Si 1.337 -3.293 2.018", "F 0.179 4.135 -1.720", "F 2.026 -1.162 0.145", "F 0.091 2.854 0.203", "O -2.393 1.781 -0.128", "O -1.963 2.618 -2.802", "O 0.284 -2.110 -1.449", "H -0.435 0.081 2.078", "H 0.333 1.224 1.174", "H 1.463 0.301 -1.727", "H -0.154 0.323 -2.007", "H 0.158 3.573 -0.833", "H 0.692 -4.304 2.903", "H 2.192 -2.434 2.888", "H 2.281 -4.029 1.128", "H 0.484 1.306 -0.855", "H -0.844 -2.699 1.408", "H 1.204 0.106 2.020", "H -2.150 0.834 -0.103", "H -1.205 3.196 -2.590", "H -2.219 2.261 -1.923", "H -1.550 2.238 0.087", "H 0.228 -3.044 -1.209"], "saddle 5": ["N -1.323 -0.748 1.045", "Si -0.001 -1.557 -0.160", "N -1.087 -1.021 -1.685", "F 0.909 -2.041 1.196", "N 0.855 0.108 -0.197", "Si 2.362 0.295 -1.066", "F -0.060 3.036 1.987", "F 1.172 -2.191 -1.241", "F -2.737 0.881 -0.635", "O -0.937 2.752 -0.621", "O 1.085 0.993 2.172", "O -0.925 -3.033 -0.162", "H -1.924 -1.470 1.447", "H -1.945 -0.064 0.558", "H -0.510 -0.670 -2.453", "H -1.778 -0.273 -1.447", "H 0.221 0.868 -0.478", "H 2.807 1.704 -0.883", "H 3.402 -0.588 -0.493", "H 2.255 0.061 -2.528", "H -1.612 -1.818 -2.054", "H 1.062 0.557 1.125", "H -0.879 -0.260 1.827", "H -1.657 2.062 -0.605", "H 0.519 2.067 2.102", "H 2.011 1.126 2.425", "H -0.673 2.878 0.313", "H -0.612 -3.653 0.510"], "intermediate 5": ["N -0.640 -2.512 0.093", "Si -0.361 -0.878 1.073", "N -0.209 0.746 2.124", "F -2.068 -0.713 1.169", "N -0.497 0.179 -0.575", "Si -1.916 1.234 -0.851", "F 2.223 0.929 -0.701", "F -0.370 -1.772 2.511", "F -0.308 -1.714 -2.477", "O 2.111 -0.690 -2.838", "O 1.279 2.863 0.719", "O 1.330 -1.007 0.912", "H 0.039 -3.218 0.393", "H -1.571 -2.907 0.251", "H -1.114 1.100 2.447", "H 0.281 1.533 1.659", "H 0.390 0.702 -0.691", "H -2.186 2.042 0.355", "H -3.070 0.393 -1.221", "H -1.576 2.136 -1.977", "H 0.335 0.536 2.966", "H -0.457 -0.504 -1.379", "H -0.519 -2.388 -0.938", "H 2.185 -0.074 -2.071", "H 1.742 2.178 0.158", "H 1.967 3.242 1.285", "H 1.216 -1.103 -2.734", "H 1.763 -0.333 0.340"], "saddle 6": ["N 1.436 -0.579 0.739", "Si 1.229 1.156 0.034", "N 0.000 1.508 1.400", "F 1.416 0.469 -1.460", "N -1.576 0.097 -0.763", "Si -1.932 0.686 -2.353", "F -0.408 -2.425 -0.054", "F 0.681 2.552 -0.700", "F 0.507 -0.251 3.297", "O 0.762 -2.260 -2.394", "O -1.362 -1.930 2.406", "O 2.689 1.673 0.602", "H 0.732 -1.276 0.392", "H 1.353 -0.592 1.777", "H 0.043 2.493 1.681", "H -0.950 1.338 1.053", "H -2.343 0.214 -0.096", "H -0.744 0.531 -3.220", "H -3.070 -0.004 -3.028", "H -2.293 2.122 -2.244", "H 0.141 0.900 2.260", "H -1.234 -0.870 -0.667", "H 2.355 -0.953 0.484", "H 0.299 -2.395 -1.525", "H -0.677 -1.316 2.772", "H -1.040 -2.148 1.498", "H 1.070 -1.341 -2.335", "H 2.914 2.602 0.444"], "the products' complex": ["N 0.110 -1.668 0.846", "Si 1.321 -0.704 1.570", "N 0.834 0.788 0.465", "F 2.845 -0.567 0.949", "N -2.063 1.516 0.458", "Si -3.136 0.738 1.571", "F 1.835 -1.966 2.561", "F 1.047 0.279 -2.298", "F 1.099 0.269 2.874", "O -1.571 0.285 -2.287", "O 3.595 0.619 -1.670", "O 1.240 -2.329 -1.837", "H -0.662 -1.269 0.318", "H -0.148 -2.558 1.266", "H 0.937 0.595 -0.552", "H 1.415 1.607 0.666", "H -2.057 2.538 0.458", "H -4.583 1.035 1.372", "H -2.949 -0.727 1.432", "H -2.781 1.165 2.948", "H 2.657 0.516 -1.973", "H -0.156 1.083 0.604", "H -0.578 0.304 -2.342", "H -1.876 0.707 -3.103", "H 3.580 0.247 -0.773", "H -2.060 1.178 -0.513", "H 0.917 -2.307 -0.913", "H 1.190 -1.374 -2.095"]}, "run_times": ["search by a learned potential (OrbMol-v2) plus a model of solvation (28 atoms): 767 s on 32 vCPUs (AMD EPYC).", "convergence of saddles, with the descents to their ends, by B3LYP-D4 in C-PCM water, in PySCF, 16 runs (28 atoms): 220 to 854 s each on 8 vCPUs (AMD EPYC, Intel Xeon).", "relaxation of the lowest candidates by B3LYP-D4 in C-PCM water, in PySCF, 7 runs (28 atoms): 270 to 533 s each on 8 vCPUs (AMD EPYC, Intel Xeon).", "vibrations by B3LYP-D4 in C-PCM water, in PySCF, 13 runs (28 atoms): 445 to 691 s each on 32 vCPUs (AMD EPYC, Intel Xeon).", "search by a learned potential (OrbMol-v2) plus a model of solvation, 2 runs (14 atoms): 185 to 416 s each on 16 vCPUs (AMD EPYC).", "relaxation of the lowest candidates by B3LYP-D4 in C-PCM water, in PySCF, 5 runs (2 to 14 atoms): 12 to 169 s each on 4 vCPUs (AMD EPYC, Intel Xeon).", "vibrations by B3LYP-D4 in C-PCM water, in PySCF (14 atoms): 147 s on 16 vCPUs (AMD EPYC).", "vibrations by B3LYP-D4 in C-PCM water, in PySCF, 4 runs (2 to 14 atoms): 7 to 177 s each on 4 vCPUs (AMD EPYC).", "search by a learned potential (OrbMol-v2) plus a model of solvation, 3 runs (2 to 9 atoms): 11 to 204 s each on 4 vCPUs (AMD EPYC).", "def2-TZVPD single points in PySCF, in four functionals in SMD water, and in ωB97M-V also in C-PCM and a vacuum, 18 runs (2 to 28 atoms): 11 to 1,438 s each on 4 vCPUs (AMD EPYC, Intel Xeon)."]}